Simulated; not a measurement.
{"formula": "RbZnRuCl6", "space_group": "P312", "property": "refractive index and optical absorption", "method": {"name": "r²SCAN+rVV10 by independent particles, moved to HSE06's gap, without excitons, local fields, phonons or spin–orbit coupling", "program": "dft", "known_error": "We have no test on magnets, and in our tests on 54 other crystals with direct gaps over 1.2 eV, it missed the refractive index measured below the gap by 3% on average."}, "notes": ["The onsets share the error of HSE06's gap. In our one test on a magnet of a 4d or 5d metal HSE06's gap was about 2 eV wider than the measured one, and in 44 magnetic insulators of 3d metals it missed by 0.7 eV on average.", "The remaining notes are on the crystal's structure and ground state.", "Without a U, the gap in r²SCAN+rVV10 of a compound with moments on an open d shell can be several times too narrow.", "r²SCAN+rVV10 can choose the wrong magnetic order, or give one to a crystal that really has none."], "caution": "Some of these results are doubtful; see the notes after them.", "values": {"refractive_index_at_long_wavelengths": 1.84, "electronic_permittivity": 3.38, "refractive_index_at_589_nm": 2.13, "refractive_index_at_589_nm_by_polarisation": {"across c": 2.26, "along c": 1.85}, "birefringence_at_long_wavelengths": 0.077, "birefringence_at_589_nm": 0.412, "abbe_number": null, "onset_of_direct_absorption_at_1_per_μm_eV": 2.08, "onset_above_band_gap_eV": 0.03, "onset_of_direct_absorption_at_10_per_μm_eV": 3.94, "direct_absorption_at_589_nm_per_μm": 2.3, "efficiency_of_an_ideal_solar_cell_0.5_μm_thick_by_direct_absorption_percent": 11.4}, "structure": {"cell": {"a": 6.231, "c": 7.3}, "sites": [["Rb", "1a", 0, 0, 0], ["Zn", "1d", "1/3", "2/3", 0.5], ["Ru", "1f", "2/3", "1/3", 0.5], ["Cl", "6l", 0.3716, 0.0104, 0.313]], "relaxed_in": "r²SCAN+rVV10", "starting_structure": "a calculated one from the Alexandria database"}, "ground_state": {"method": "r²SCAN+rVV10", "program": "dft", "energy_above_hull_meV_per_atom": 46, "magnetic_order": "ferromagnetic", "kind_of_order_is_decided_in_this_method": false}, "notes_on_the_results": {"notes": ["Every transition is moved up by 1.48 eV, which makes the least direct gap 2.06 eV, as in HSE06. That is also its band gap, to within 0.02 eV. The calculated cell, of 18 atoms, is nearly 2 copies of a smaller one, whose bands it folds together, so the least direct gap here may be an indirect gap of that smaller cell.", "The transition across r²SCAN+rVV10's least direct gap is forbidden or nearly so: its Kane energy 2|p|²/m is under 0.01 eV. No transition at that point up to 3.0 eV higher has a mean Kane energy of 1 eV.", "Some polarisation reaches 1 per μm at 2.07 eV, and at 2.20 eV all of them do, a spread of 0.13 eV. By axis, it is first reached at 2.07 eV across c and 2.20 eV along c.", "Up to 9 eV, the mean ε₂, smoothed by 0.1 eV, has 6 peaks, of which the lowest in energy and the most prominent are 1.1 at 2.3 eV, 1.1 at 4.7 eV, 3.7 at 6.3 eV and 3.6 at 7.3 eV.", "Light of 589 nm lies above the direct gap, so the index there is the real part of a complex one, which we haven't tested and which can change fast with the wavelength. The mean index doesn't rise from 656 nm to 486, where it is 1.94 and 1.72, so it has no Abbe number.", "Sunlight (AM1.5G) offers 13.5 mA/cm² above the band gap of 2.05 eV, of which a film 500 nm thick on a mirror, with no reflection at its front, absorbs 7.2. With only the radiative loss of a perfect absorber with that gap, a film's efficiency would be 11.4%. That is as uncertain as the absorption near the edge.", "The shift exceeds the gap that it corrects, so the strength of the absorption near the edge is uncertain. Where that absorption is strong, the index is uncertain too, even at long wavelengths. In a magnet one shift for all transitions is crude, and those within an ion's own shell, which colour many such crystals, are missing. Its magnetic order, with its orbitals, has less symmetry than the given structure, and so adds to any difference between polarisations. Domains, or warmth, would average that part out.", "The order of its spins splits polarisations that the given structure makes alike, so the spread of the onsets is unsure, and the birefringence may owe something to that order.", "The remaining notes are on the crystal's structure and ground state.", "A distortion to a lower symmetry shifts atoms by up to 0.08 Å, which is averaged out in the structure that is given.", "The ground state leaves out spin–orbit coupling, which is strong on Ru, and can change or remove the moments, and with them the order and any gap."]}, "run_times": {"this_property": ["HSE06 single point with band energies (18 atoms, 18 k-points, bands at 4 k-points, spin-polarised): 2.6 min on 16 vCPUs (Intel Xeon).", "r²SCAN+rVV10 single point with independent-particle optics (18 atoms, 80 k-points, 20-point k-mesh for the optics, 178 bands, k·p interpolation between the k-points, spin-polarised): 59 s on 16 vCPUs (AMD EPYC).", "r²SCAN+rVV10 single point with independent-particle optics (18 atoms, 80 k-points, 1 k-point for the optics, 38 empty bands, spin-polarised): 2.7 min on 16 vCPUs (Intel Xeon).", "Together these used 1.7 vCPU-hours."]}}